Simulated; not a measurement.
{"formula": "MoNi4Pt4", "space_group": "I4/mmm", "property": "relaxed structure and formation energy", "method": {"name": "r²SCAN", "program": "dft", "known_error": "On magnetic metals in our tests, it missed measured formation enthalpies by 0.08 eV per atom and volumes by 2% on average. Its competing phases and elements may have used any of our builds. Put on one zero, their energies agreed within 0.13 meV per atom in nine of ten, but about one magnetic run in fifty ended in another state."}, "notes": ["A learned potential took the relaxation's first steps, and DFT finished it. No distortion of lower symmetry was looked for, except any that an order of spins or orbitals brings, so the crystal may be unstable against one.", "The values with spin–orbit coupling rest on a further run, with no atom moved and the spins started along c. All the others leave it out.", "The hull is built from a list of measured and predicted phases of these elements, in the same method. Most of those were relaxed by a learned potential and then loosely by DFT, which in a few left the potential's cell as it was.", "In our tests the cohesive energies of 22 transition metals missed by 0.4 eV per atom on average, and a compound carries its elements' errors in proportion.", "The states at the Fermi level are averaged over about 0.1 eV.", "The formation energy is relative to bcc Mo, ferromagnetic fcc Ni and fcc Pt.", "Our list of phases has no other structure of this formula, so none was compared.", "r²SCAN can give a metal moments that are too large, or that the real one lacks, and can choose the wrong order."], "caution": "Some of these results are doubtful; see the notes after them.", "structure": {"cell": {"a": 7.989, "c": 3.776}, "sites": [["Mo", "2a", 0, 0, 0], ["Ni", "8i", 0.3393, 0, 0], ["Pt", "8h", 0.3334, 0.3334, 0]], "relaxed_in": "r²SCAN", "before_relaxation": {"source": "a calculated one from the Alexandria database", "space_group": "I4/mmm", "cell": {"a": 8.013, "c": 3.851}, "sites": [["Mo", "2a", 0, 0, 0], ["Ni", "8i", 0.3362, 0, 0], ["Pt", "8h", 0.3329, 0.3329, 0]]}}, "values": {"formation_energy_eV_per_atom": -0.088, "energy_above_hull_meV_per_atom": 110, "cohesive_energy_eV_per_atom": 5.31, "band_gap_eV": 0.0, "states_at_fermi_level_per_eV_per_atom": 1.08, "unenhanced_sommerfeld_coefficient_mJ_per_K2_per_mol_of_atoms": 2.54, "density_g_per_cm3": 15.31, "volume_Å3_per_atom": 13.39, "magnetic_order": "ferromagnetic", "kind_of_order_is_decided_in_this_method": false, "net_moment_μB_per_formula_unit": 2.68, "formation_energy_with_spin_orbit_eV_per_atom": -0.085, "band_gap_with_spin_orbit_eV": 0.0, "states_at_fermi_level_with_spin_orbit_per_eV_per_atom": 1.15, "dimensions_of_bonding": 3, "is_polar": false, "nearest_neighbours_Å": {"Ni–Ni": 2.57, "Pt–Pt": 2.66, "Mo–Pt": 2.67}, "neighbours": {"Mo": "8 Pt at 2.67 Å and 4 Ni at 2.71 Å [cuboctahedron]", "Ni": "5 Ni (1 at 2.57 and 4 at 2.62 Å), 6 Pt (2 at 2.66 and 4 at 2.69 Å) and 1 Mo at 2.71 Å [cuboctahedron]", "Pt": "4 Pt (2 at 2.66 and 2 at 2.67 Å), 6 Ni (2 at 2.66 and 4 at 2.69 Å) and 2 Mo at 2.67 Å [cuboctahedron]"}, "shortest_distances_of_other_pairs_Å": {"Mo–Mo": 3.78}, "lowest_mixture_of_other_formulas": [{"formula": "Ni3Pt", "space_group": "Pm-3m", "share_of_atoms": 0.444, "formation_energy_eV_per_atom": -0.09, "structure_is_from": "the Materials Project"}, {"formula": "MoPt2", "space_group": "Immm", "share_of_atoms": 0.333, "formation_energy_eV_per_atom": -0.387, "structure_is_from": "the Materials Project"}, {"formula": "NiPt", "space_group": "P4/mmm", "share_of_atoms": 0.222, "formation_energy_eV_per_atom": -0.132, "structure_is_from": "the Materials Project"}], "energy_above_that_mixture_meV_per_atom": 110}, "notes_on_the_results": {"notes": ["The magnetic order is undecided, since the lowest states are too close to rank with confidence."]}, "run_times": {"relaxation_and_ground_state": ["The learned potential PET-OMat, first guess at the structure, which DFT may not use (9 atoms): 9 s on 4 vCPUs (AMD EPYC).", "r²SCAN single point, 7 runs: from 13 s (9 atoms, 320 k-points, light settings) to 60 s (18 atoms, 160 k-points, spin-polarised, light settings) on 4 vCPUs (Intel Xeon), summing to 3.7 min.", "r²SCAN single point, 9 runs (spin-polarised): from 13 s (18 atoms, 160 k-points, light settings) to 87 s (18 atoms, 648 k-points) on 16 vCPUs, summing to 5.8 min.", "r²SCAN relaxation, 3 runs (spin-polarised): from 17 s (9 atoms, 320 k-points, 6 steps) to 2.8 min (18 atoms, 648 k-points, 4 steps) on 16 vCPUs (Intel Xeon), summing to 4.2 min.", "r²SCAN single point, 2 runs (spin-polarised, light settings): 3.7 min (9 atoms, 320 k-points) and 5.3 min (18 atoms, 160 k-points) on 4 vCPUs (Intel Xeon).", "r²SCAN single point, 2 runs (spin-polarised, light settings): 1.8 min (36 atoms, 96 k-points) and 2.0 min (18 atoms, 160 k-points) on 16 vCPUs (Intel Xeon).", "r²SCAN single point with band energies (9 atoms, 1,296 k-points, bands at 229 k-points, spin-polarised): 2.1 min on 16 vCPUs (Intel Xeon).", "r²SCAN single point with density of states (9 atoms, 192 k-points, 1,536-point k-mesh for the density of states, spin-polarised): 17 s on 16 vCPUs (Intel Xeon).", "r²SCAN+SOC single point with density of states (9 atoms, 192 k-points, 1,536-point k-mesh for the density of states): 26 s on 16 vCPUs (AMD EPYC).", "Together these used 5.3 vCPU-hours."]}}